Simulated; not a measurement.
{"formula": "PtCu2", "space_group": "C2/m", "property": "plasma frequency and Fermi velocity", "method": {"name": "r²SCAN", "program": "The DFT code and BoltzTraP2 26.3.1", "known_error": "In our tests on 28 metals, its plasma frequencies missed the measured ones by 13% in the median and were mostly too high, most of all in the magnets Fe and FeSn, at 1.7 and 2.6 times the measured."}, "notes": ["BoltzTraP2 interpolated the bands from 814 irreducible k-points. The sums over the Fermi surface are at 300 K, without spin–orbit coupling. The plasma frequency is Drude's, unscreened. All electrons are taken to have one mean free path λ, which isn't calculated. Correlations that make electrons heavier are left out."], "values": {"plasma_frequency_eV": 5.77, "rms_fermi_velocity_1e5_m_per_s": 6.29, "resistivity_times_mean_free_path_1e-16_ohm_m2": 10.1, "lowest_plasma_frequency_eV": 5.44, "highest_plasma_frequency_eV": 6.09, "resistivity_times_mean_free_path_along_best_axis_1e-16_ohm_m2": 9.04, "resistivity_times_mean_free_path_along_worst_axis_1e-16_ohm_m2": 12.0}, "structure": {"cell": {"a": 8.114, "b": 3.79, "c": 5.219, "beta": 105.91}, "sites": [["Pt", "4i", 0.3389, 0, 0.1777], ["Cu", "2a", 0, 0, 0], ["Cu", "2c", 0, 0, 0.5], ["Cu", "4i", 0.331, 0, 0.6648]], "relaxed_in": "r²SCAN", "starting_structure": "a calculated one from the Alexandria database"}, "ground_state": {"method": "r²SCAN", "program": "dft", "energy_above_hull_meV_per_atom": 17, "magnetic_order": "none"}, "notes_on_the_results": {"notes": ["The plasma frequency is 6.09 eV at 11° from the normal to the ab plane, 5.77 along b and 5.44 at 11° from a, with a root mean square of 5.77. On their own k-mesh, these sums have 0.41 states per eV and atom at the Fermi level.", "The resistivity times λ is 9.04 × 10⁻¹⁶ Ω m² at 19° from the normal to the ab plane, 9.72 along b and 12.0 at 19° from a, with a harmonic mean of 10.1.", "The remaining notes are on the crystal's structure and ground state.", "Another structure of this formula, one from Alexandria in space group I4_1/amd, lies 8 meV per atom below the crystal."]}, "run_times": {"this_property": ["r²SCAN single point with band energies (6 atoms, 576 k-points, bands at 262 k-points): 34 s on 4 vCPUs (Intel Xeon).", "r²SCAN single point with band energies, 2 runs (6 atoms, 576 k-points): 13 s (bands at 814 k-points) and 25 s (bands at 320 k-points) on 16 vCPUs.", "BoltzTraP2, band interpolation and Boltzmann transport, 2 runs (6 atoms, 5 bands): 11 s (262 irreducible k-points) and 12 s (814 irreducible k-points) on 4 vCPUs (AMD EPYC).", "Together these used 14 vCPU-minutes."]}}